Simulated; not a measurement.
{"formula": "Ca2NpTcN5", "space_group": "Cmc2_1", "property": "magnetic ground state among collinear orders", "method": {"name": "r²SCAN", "program": "dft", "known_error": "On compounds of Ce, Yb and the actinides in our tests, it told rightly whether a magnet has a net moment or is an antiferromagnet in 29 of 41, and gave moments to 30 of 43 that have no magnetic order."}, "notes": ["The moments are spins alone, and a site's is that within a sphere whose radius is about 0.4 of its atom's shortest bond.", "A label such as N1 counts that element's sites, in the structure's order.", "The values with spin–orbit coupling rest on a further run, with no atom moved and the spins started along c. All the others leave it out. A small change in an actinide's spin doesn't show that the coupling matters little.", "A partly filled 5f shell has several states in r²SCAN, and a calculation can end in one that is up to 0.1 eV per atom above the lowest, with another gap and another ranking of the magnetic orders.", "The moments on neptunium are the spins alone, without the orbital moment, which opposes the spin and is usually as large or larger. The real moments on neptunium, and their order, may be quite different, or they may vanish.", "The fillings of the 5f orbitals in these states weren't compared, so some of the difference between them may not be a coupling of the spins.", "r²SCAN puts the filled 5f levels of neptunium too high and the empty ones too low, so the real gap may be much wider than r²SCAN's.", "The ground state's band edges weren't searched for again with spin–orbit coupling, so its gap with that may be too wide. The ground state's two gaps alone don't show whether spin–orbit coupling has inverted the bands."], "caution": "Some of these results are doubtful; see the notes after them.", "values": {"magnetic_order": "antiferromagnetic", "kind_of_order_is_decided_in_this_method": true, "net_moment_μB_per_formula_unit": 0.0, "site_moments_μB": {"Np": [1.2, -1.2], "N1": [0.04, -0.04], "N4": [0.04, -0.04]}, "with_spin_orbit": {"sizes_of_spin_moments_μB": {"Np": 1.06}}, "without_it_on_the_same_k_points": {"sizes_of_spin_moments_μB": {"Np": 1.2}}, "list_of_orders": [{"order": "the ground state's order (spins opposed in all of the Np–Np pairs at 3.45 Å, half at 5.68 Å, none at 6.89 Å and half at 6.93 Å)", "energy_meV_per_magnetic_atom": -22}, {"order": "spins opposed in half of the Np–Np pairs at 3.45 Å, 3/4 at 5.68 Å, all at 6.89 Å and 3/4 at 6.93 Å", "energy_meV_per_magnetic_atom": -14.6}, {"order": "spins opposed in none of the Np–Np pairs at 3.45 Å, none at 5.68 Å, none at 6.89 Å and all at 6.93 Å", "energy_meV_per_magnetic_atom": -13.2}, {"order": "spins opposed in none of the Np–Np pairs at 3.45 Å, half at 5.68 Å, none at 6.89 Å and all at 6.93 Å", "energy_meV_per_magnetic_atom": -13.2}, {"order": "parallel spins", "energy_meV_per_magnetic_atom": 0}]}, "structure": {"cell": {"a": 3.448, "b": 13.418, "c": 10.621}, "sites": [["Ca", "4a", 0, 0.1026, 0], ["Ca", "4a", 0, 0.1479, 0.3511], ["Np", "4a", 0, 0.2083, 0.6433], ["Tc", "4a", 0, 0.4779, 0.2249], ["N", "4a", 0, 0.0401, 0.6381], ["N", "4a", 0, 0.284, 0.0164], ["N", "4a", 0, 0.316, 0.2613], ["N", "4a", 0, 0.3665, 0.6696], ["N", "4a", 0, 0.4953, 0.8823]], "relaxed_in": "r²SCAN", "starting_structure": "a calculated one from the Alexandria database"}, "ground_state": {"method": "r²SCAN", "program": "dft", "energy_above_hull_meV_per_atom": 22}, "notes_on_the_results": {"notes": ["By their coarse meshes of k-points, the list's energies can be several meV off.", "Spins are opposed in all of the Np–Np pairs at 3.45 Å. The spins form (110) layers 1.4 to 1.9 Å apart, two up and two down.", "This is the lowest state found from nine collinear starts. The list's distances and energies, per Np, are from rougher runs with fewer k-points, on the structure relaxed from parallel spins. With the two compared states relaxed and with the full k-points, this state lies 23 meV per Np below parallel spins. The list leaves out further states, from −12.9 up. In the list, the state at 0 is a metal."]}}